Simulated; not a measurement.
{"formula": "Li2PbThTe4", "space_group": "P2/m", "property": "effective masses", "method": {"name": "r²SCAN+rVV10 without spin–orbit coupling or phonons, as the bare bands' conductivity masses, averaged over each edge's carriers at 300 K", "program": "The DFT code and BoltzTraP2 26.3.1", "known_error": "We have no test on the bands of thorium, whose masses depend strongly on the functional."}, "notes": ["A carrier's mass is the harmonic mean over directions.", "The distance to the next band is the least at one k-point, among the states within 0.1 eV of the edge.", "In reality an actinide's 5f bands are much changed by spin–orbit coupling and by correlation, which are left out, so the figures for any edge that is made of them are only a rough guide.", "Coordinates of k are in the reciprocal axes of the conventional cell.", "The remaining notes are on the crystal's structure and ground state.", "Without spin–orbit coupling, a narrow gap in r²SCAN+rVV10 of a compound of Sb, Te, Hg or Tl can be too wide as well as too narrow."], "structure": {"cell": {"a": 7.446, "b": 4.478, "c": 7.78, "beta": 109.7}, "sites": [["Li", "1a", 0, 0, 0], ["Li", "1f", 0, 0.5, 0.5], ["Pb", "1e", 0.5, 0.5, 0], ["Th", "1g", 0.5, 0, 0.5], ["Te", "2m", 0.2367, 0, 0.7358], ["Te", "2n", 0.2385, 0.5, 0.2535]], "relaxed_in": "r²SCAN+rVV10", "starting_structure": "a calculated one from the Alexandria database"}, "values": {"electron_mass_mₑ": 0.7, "electron_masses_by_direction_mₑ": {"along b": 0.47, "along [101]": 0.5, "at 2° from [10−1]": 8.8}, "electron_density_of_states_mass_mₑ": 1.1, "effective_density_of_conduction_states_at_300_K_per_cm3": 2.9e+19, "conduction_bottom_at": "Γ", "distance_to_the_next_conduction_band_eV": 0.71, "hole_mass_mₑ": 0.52, "hole_masses_by_direction_mₑ": {"along b": 0.35, "at 5° from [101]": 0.38, "at 8° from [10−1]": 3.2}, "hole_density_of_states_mass_mₑ": 1.5, "effective_density_of_valence_states_at_300_K_per_cm3": 4.8e+19, "valence_top_at": "near k = (0, 0.11, 0.5)", "distance_to_the_next_valence_band_eV": 0.32}, "ground_state": {"method": "r²SCAN+rVV10", "program": "dft", "energy_above_hull_meV_per_atom": 24, "magnetic_order": "none"}, "run_times": {"this_property": ["r²SCAN+rVV10 single point with band energies, 6 runs (8 atoms, 36 k-points): from 12 s (bands at 72 k-points) to 17 s (bands at 320 k-points) on 16 vCPUs (Intel Xeon), summing to 86 s.", "r²SCAN+rVV10 single point with band energies (8 atoms, 36 k-points, bands at 1 k-point): 12 s on 4 vCPUs (Intel Xeon).", "BoltzTraP2, band interpolation and Boltzmann transport (8 atoms, 3 bands, 653 irreducible k-points): 33 s on 4 vCPUs (AMD EPYC).", "Together these used 26 vCPU-minutes."]}}